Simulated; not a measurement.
{"formula": "BaSrCo2O6", "space_group": "P-6m2", "property": "Bader charges", "method": {"name": "r²SCAN+U (U = 2.3 eV on Co), with Bader's analysis of the density", "program": "our DFT code", "known_error": "In our tests on over 100 crystals, our DFT code's and VASP's mean charges of an element differed by 0.01 e in the median, and by about 0.3 e at most, in perchlorates, where our DFT code's match a calculation with all the electrons."}, "notes": ["A Bader charge is not an oxidation state: in a salt it's usually smaller, and in an alloy it also counts how the atoms share the space.", "Our own script averages the atoms' charges, and gives any maximum of the density on a bond between two like atoms of a non-metal or metalloid to those atoms.", "The remaining notes are on the crystal's structure and ground state.", "In our tests on oxides, the gap in r²SCAN with a U missed measured ones by 0.5 eV on average, and was about as often too wide as too narrow.", "r²SCAN+U can choose the wrong magnetic order, or give one to a crystal that really has none."], "caution": "The crystal's structure or ground state is in some doubt; see the notes after the results.", "structure": {"cell": {"a": 5.547, "c": 4.736}, "sites": [["Ba", "1a", 0, 0, 0], ["Sr", "1d", "1/3", "2/3", 0.5], ["Co", "2i", "2/3", "1/3", 0.2496], ["O", "3j", 0.5153, 0.4847, 0], ["O", "3k", 0.8172, 0.1828, 0.5]], "relaxed_in": "r²SCAN+U (U = 2.3 eV on Co)", "starting_structure": "a calculated one from the Materials Project"}, "values": {"mean_charges_e": {"Ba": 1.63, "Sr": 1.69, "Co": 1.6, "O": -1.09}, "mean_basin_volumes_Å3": {"Ba": 21.6, "Sr": 17.2, "Co": 6.5, "O": 12.4}}, "ground_state": {"method": "r²SCAN+U", "program": "our DFT code", "energy_above_hull_meV_per_atom": 21, "magnetic_order": "ferromagnetic", "kind_of_order_is_decided_in_this_method": false}, "notes_on_the_results": {"notes": ["The remaining notes are on the crystal's structure and ground state.", "The magnetic order is undecided, since the lowest states are too close to rank with confidence."]}, "run_times": {"this_property": ["Our DFT code, r²SCAN+U single point with Bader charges (10 atoms, 300 k-points, spin-polarised): 72 s on 4 vCPUs (AMD EPYC)."]}}